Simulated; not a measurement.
{"formula": "Zr3N4", "space_group": "Fd-3m", "property": "Seebeck coefficient against doping and temperature", "of": {"carriers": "electrons"}, "method": {"name": "Boltzmann equation at a constant relaxation time, on r²SCAN's bands with spin–orbit coupling", "program": "The DFT code and BoltzTraP2 26.3.1", "known_error": "In our tests on 18 doped crystals with gaps under 1 eV in r²SCAN, it missed 76 measured coefficients by 24 μV/K in the median, and nine in ten by under 100."}, "notes": ["BoltzTraP2 interpolated the bands from 104 k-points that symmetry leaves distinct, and misses further points near the edges by about 2 meV.", "Each mass is that of one parabolic band with as many electrons and the same conductivity or Seebeck coefficient. Those are of the electrons alone, and count the undoped crystal's own among them.", "While one sign of carrier conducts, the coefficient depends on how the relaxation time changes with energy, and not on its length. The second set of values has scattering in proportion to the density of states, which in doped crystals missed measurements by more, nearly always falling short, and sometimes had the wrong sign.", "The highest power factor is sought among the dopings of 10¹⁷ to 10²¹ per cm³ that give the coefficient the carriers' own sign, and leave the Fermi level within 0.5 eV of the gap.", "Doping only moves the Fermi level in the static crystal's bands, which is crude at 10²¹ per cm³. Phonon drag and polarons are left out, and whether the crystal can be so doped or so heated isn't calculated."], "caution": "Some of these results are doubtful; see the notes after them.", "values": {"net_doping_per_cm3": [1e+18, 1e+19, 1e+20, 1e+21], "seebeck_coefficient_microvolt_per_K": {"300 K": [-425, -232, -82, -23], "600 K": [-518, -322, -144, -45], "900 K": [-480, -376, -191, -65]}, "seebeck_coefficient_with_scattering_by_density_of_states_microvolt_per_K": {"300 K": [-377, -187, -51, -12], "600 K": [-464, -269, -100, -22], "900 K": [-498, -321, -139, -33]}, "conductivity_over_relaxation_time_1e18_per_ohm_m_s": {"300 K": [0.084, 0.83, 7.6, 57], "600 K": [0.078, 0.78, 7.3, 57], "900 K": [0.09, 0.73, 7.0, 57]}, "undoped_seebeck_coefficient_microvolt_per_K": {"600 K": -279, "900 K": -206}, "undoped_seebeck_coefficient_with_scattering_by_density_of_states_microvolt_per_K": {"600 K": -783, "900 K": -540}, "undoped_conductivity_over_relaxation_time_1e18_per_ohm_m_s": {"600 K": 0.0011, "900 K": 0.045}, "undoped_carriers_of_each_sign_per_cm3": {"600 K": 9400000000000000.0, "900 K": 4.3e+17}, "fermi_level_above_the_conduction_band_bottom_eV": {"300 K": [-0.06, 0.0, 0.12, 0.5], "600 K": [-0.18, -0.06, 0.1, 0.5], "900 K": [-0.31, -0.14, 0.07, 0.49]}, "conductivity_mass_in_electron_masses": {"300 K": [0.34, 0.34, 0.37, 0.49], "600 K": [0.36, 0.36, 0.38, 0.49], "900 K": [0.38, 0.38, 0.4, 0.49]}, "seebeck_mass_in_electron_masses": {"300 K": [0.59, 0.58, 0.62, 0.76], "600 K": [0.6, 0.6, 0.62, 0.75], "900 K": [0.62, 0.62, 0.64, 0.74]}, "highest_power_factor_over_relaxation_time_1e10_W_per_m_K2_s": {"300 K": 5.5, "600 K": 15, "900 K": 28}, "doping_at_that_power_factor_per_cm3": {"300 K": 4e+19, "600 K": 1e+20, "900 K": 2e+20}, "seebeck_coefficient_at_that_power_factor_microvolt_per_K": {"300 K": -136, "600 K": -135, "900 K": -135}, "gap_of_these_bands_eV": 0.97}, "structure": {"origin_choice": 2, "cell": {"a": 9.138}, "sites": [["Zr", "8a", 0.125, 0.125, 0.125], ["Zr", "16d", 0.5, 0.5, 0.5], ["N", "32e", 0.2579, 0.2579, 0.2579]], "relaxed_in": "r²SCAN", "starting_structure": "a calculated one from the Materials Project"}, "ground_state": {"method": "r²SCAN", "program": "dft", "energy_above_hull_meV_per_atom": 43, "magnetic_order": "none"}, "notes_on_the_results": {"notes": ["The undoped crystal's own electrons and holes change the coefficient by 10 μV/K or more up to 10¹⁸ per cm³ at 900 K, and the second set's often at heavier doping and lower temperature too. Those values hang on the gap, and on giving electrons and holes the same relaxation time. r²SCAN usually makes a gap too narrow. HSE06 gives these bands a gap of 1.59 eV.", "The bands have a gap of 0.97 eV, against a gap of 0.97 eV without spin–orbit coupling.", "Within 0.3 eV of their bottom, the conduction bands have minima at Γ (one valley, shared by 2 bands).", "The undoped values hang on the gap, and the coefficient above all on the assumption that electrons and holes have the same relaxation time. At 600 K they hold only for a perfect crystal, since a real one's defects can outnumber so few carriers. At 600 K the coefficient can be tens of μV/K off, since the sums count no state over 18 kT from the Fermi level. At 300 K the gap is too wide for the sums to give them.", "The remaining notes are on the crystal's structure and ground state.", "The crystal lies 43 meV per atom above another structure of this formula, one from the Materials Project in space group Pnma.", "At its size, the gap in r²SCAN is typically 20 to 40% too narrow, by our tests, and can be under half the real one."]}, "run_times": {"this_property": ["r²SCAN+SOC single point with band energies, 4 runs (14 atoms, 5×5×5 k-mesh): from 3 s (bands at 6 k-points) to 23 s (bands at 51 k-points) on 16 vCPUs, summing to 59 s.", "BoltzTraP2, band interpolation and Boltzmann transport (14 atoms, 8 bands, 104 irreducible k-points): 6 s on 4 vCPUs (AMD EPYC).", "BoltzTraP2, band interpolation and search for valleys (14 atoms, 8 bands, 104 irreducible k-points): 7 s on 4 vCPUs (AMD EPYC).", "Together these used 17 vCPU-minutes."]}}